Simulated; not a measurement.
{"formula": "SrMgAg2Zn2", "space_group": "P-3m1", "property": "relaxed structure and formation energy", "method": {"name": "r²SCAN", "program": "dft", "known_error": "On alloys and other crystals with few anions or none in our tests, it missed measured formation enthalpies by 0.05 eV per atom and volumes by 1.5% on average. Its competing phases and elements may have used any of our builds. Put on one zero, their energies agreed within 0.13 meV per atom in nine of ten, but about one magnetic run in fifty ended in another state."}, "notes": ["A learned potential took the relaxation's first steps, and DFT finished it. No distortion of lower symmetry was looked for, except any that an order of spins or orbitals brings, so the crystal may be unstable against one.", "The hull is built from a list of measured and predicted phases of these elements, in the same method. Most of those were relaxed by a learned potential and then loosely by DFT, which in a few left the potential's cell as it was.", "In our tests the cohesive energies of 22 transition metals missed by 0.4 eV per atom on average, and a compound carries its elements' errors in proportion.", "The states at the Fermi level are averaged over about 0.1 eV.", "The formation energy is relative to fcc Sr (ferromagnetic in r²SCAN, unlike the real metal; the moments lower that metal by about 8 meV per Sr atom), hcp Mg, fcc Ag and hcp Zn.", "Our list of phases has no other structure of this formula, so none was compared."], "values": {"formation_energy_eV_per_atom": -0.227, "energy_above_hull_meV_per_atom": 24, "cohesive_energy_eV_per_atom": 2.26, "band_gap_eV": 0.0, "states_at_fermi_level_per_eV_per_atom": 0.4, "unenhanced_sommerfeld_coefficient_mJ_per_K2_per_mol_of_atoms": 0.94, "density_g_per_cm3": 5.85, "volume_Å3_per_atom": 21.69, "magnetic_order": "none", "dimensions_of_bonding": 3, "is_polar": false, "nearest_neighbours_Å": {"Ag–Zn": 2.61, "Mg–Ag": 2.95, "Sr–Zn": 3.45}, "neighbours": {"Sr": "6 Zn at 3.45 Å, 6 Ag at 3.48 Å and 2 Mg at 3.67 Å", "Mg": "6 Ag at 2.95 Å, 6 Zn at 2.97 Å and 2 Sr at 3.67 Å", "Ag": "4 Zn (3 at 2.61 and 1 at 2.78 Å), 3 Mg at 2.95 Å and 3 Sr at 3.48 Å", "Zn": "4 Ag (3 at 2.61 and 1 at 2.78 Å), 3 Mg at 2.97 Å and 3 Sr at 3.45 Å"}, "shortest_distances_of_other_pairs_Å": {"Ag–Ag": 3.78, "Zn–Zn": 3.85}, "lowest_mixture_of_other_formulas": [{"formula": "SrZn5", "space_group": "Pnma", "share_of_atoms": 0.4, "formation_energy_eV_per_atom": -0.26, "structure_is_from": "the Materials Project"}, {"formula": "MgAg", "space_group": "Pm-3m", "share_of_atoms": 0.333, "formation_energy_eV_per_atom": -0.211, "structure_is_from": "the Materials Project"}, {"formula": "SrAg2", "space_group": "Imma", "share_of_atoms": 0.2, "formation_energy_eV_per_atom": -0.287, "structure_is_from": "the Materials Project"}, {"formula": "SrAg", "space_group": "Pnma", "share_of_atoms": 0.067, "formation_energy_eV_per_atom": -0.289, "structure_is_from": "the Materials Project"}], "energy_above_that_mixture_meV_per_atom": 24}, "structure": {"cell": {"a": 4.528, "c": 7.33}, "sites": [["Sr", "1a", 0, 0, 0], ["Mg", "1b", 0, 0, 0.5], ["Ag", "2d", "1/3", "2/3", 0.3142], ["Zn", "2d", "1/3", "2/3", 0.6931]], "relaxed_in": "r²SCAN", "before_relaxation": {"source": "a calculated one from the Alexandria database", "space_group": "P-3m1", "cell": {"a": 4.574, "c": 7.39}, "sites": [["Sr", "1a", 0, 0, 0], ["Mg", "1b", 0, 0, 0.5], ["Ag", "2d", "1/3", "2/3", 0.3125], ["Zn", "2d", "1/3", "2/3", 0.6974]]}}, "notes_on_the_results": {"notes": ["No lower state came from starting with parallel spins."]}, "run_times": {"relaxation_and_ground_state": ["The learned potential PET-MAD, first guess at the structure, which DFT may not use (6 atoms): 10 s on 4 vCPUs (AMD EPYC).", "r²SCAN single point, 5 runs (6 atoms): from 8 s (288 k-points, light settings) to 16 s (847 k-points) on 4 vCPUs (AMD EPYC), summing to 59 s.", "r²SCAN relaxation (6 atoms, 320 k-points, 5 steps): 18 s on 4 vCPUs (AMD EPYC).", "r²SCAN single point with band energies (6 atoms, 450 k-points, bands at 202 k-points): 29 s on 4 vCPUs (AMD EPYC).", "Together these used 7.7 vCPU-minutes."]}}